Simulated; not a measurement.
{"property": "core-level binding energies and their shifts (XPS)", "surface": "bare NiSi(010), in the setting Pnma, whose b is the shortest axis", "species": "H2O2 (hydrogen peroxide), adsorbed whole. 1 of its O is bonded to 1 Si of the surface.", "structure_from": "r²SCAN+rVV10 in our DFT code relaxed it, after a search with a learned potential. It's the lowest structure found in which the adsorbate stays whole, but the search also met a lower product of a reaction. In that functional it lies at -0.94 eV from the clean slab and the free adsorbate.", "series": ["Core levels after adsorption of oxidants on bare NiSi(010), in the setting Pnma, whose b is the shortest axis, changing the oxidant", "Core levels after adsorption of H2O2 on bare silicides and aluminides, changing the compound"], "slab": "The slab was cut from the bulk crystal, with 5 atomic layers. The lowest 2 are held at the bulk's places. Here its cell has 40 Ni, 40 Si, 2 O and 2 H in all, on 1.13 nm², which makes 0.89 of the added species per nm². This five-layer slab takes a (1×2) distortion of up to 0.5 Å, which is calculated and not a measured one, and an adsorbate can change it. The clean face is metastable, as a rearranged form of a slab of 80 atoms lies about 0.1 eV lower in r²SCAN+rVV10.", "definition": "A binding energy is the energy that takes one electron out of that atom's core shell, with the other electrons relaxed and the nuclei held, as in the main line of an X-ray photoelectron spectrum (XPS). It counts from the Fermi level. For a shift from a gas, the clean face's work function is added. A shift is this line less the other, so that a positive one is a higher binding energy. Its initial-state part is the change in the depth of the shell's Kohn–Sham level without a hole, and its final-state part is the rest, which is negative where the hole is better screened. Satellites, multiplets and vibrations are left out.", "method": "Plane-wave PAW DFT in VASP 6.6.1, in r²SCAN, RPBE and PBEsol, all on that one structure, with a cutoff of 450 eV, real-space projectors, Gaussian smearing of 0.15 eV, a shifted 3×3 mesh, and the Coulomb kernel cut off across the vacuum. The PAW files are Ni, Si_GW, O and H. Each energy is the difference of two self-consistent total energies, with and without the hole (ΔSCF). The hole is spherical and has no spin, and the rest of the core is frozen. The runs have no spin. The electron goes to the Fermi level. Our own classical correction, for a charge and its mirror image with the calculated dipole, takes out the repulsion of the hole's periodic images. Charges are Bader's, from critic2, and count the hole's own. They're only a rough guide to a shift, since a hole makes its atom's basin swell, and the border between two atoms of one element moves easily. So a species' gain of Bader electrons overstates what the hole draws from the slab, most of all where its atom is bonded to the surface. A bond here is a distance within about 0.4 Å of the sum of two covalent radii.", "scale": "The calculation gives only differences, so each functional is made to match one measured line of each element, which no shift depends on: O 1s at 539.9 eV in H2O gas (as given by Ozaki et al., 2016); Si 2p3/2 at 107.1 eV in SiH4 gas (our estimate from the 107.3 eV that Ozaki et al., 2016 give for Si 2p, which we take for the doublet's centre); Ni 2p3/2 at 852.8 eV from the Fermi level in NiAl (as given by Hsu et al., 1988).", "known_errors": "Our lab check was on faces of metals, clean and with atoms or small molecules. r²SCAN missed 19 measured shifts of the substrate's own top atoms by 0.07 eV on average, or 20% of their mean size (RPBE by 0.06 eV and PBEsol by 0.06 eV), and by 0.1 at most, and had the right sign in 15 of the 15 of 0.2 eV or more. It missed 34 binding energies by 0.20 eV on average, or 0.05% (RPBE by 0.26 eV and PBEsol by 0.27 eV), and by 0.7 at most. In a change of those from one species or surface to another it missed by 0.29 eV, or 23% of the changes' mean size. That met our own marks. It had no case like this one, with such a species on this sort of substrate, so these values' errors may be larger. The scale of Ni is set in a metallic crystal, and carries over to other materials less well. On such scales r²SCAN's binding energies of gases were off from measurements by -0.1 to +0.1 eV for Sn, -1.2 to -0.3 eV for Ti, -1.1 to -0.3 eV for Cr, +0.3 to +0.4 eV for Fe and +0.2 to +0.9 eV for Co (at most 0.3%), and no other element was tested. A distance between such a line and another element's has that error too, and shifts between like compounds should be surer. On the molecules by which we chose the PAW files, r²SCAN's shifts differed on average from those of all-electron PySCF, whose whole core relaxes, by 0.03 eV for O (2%; 8 molecules; 0.05 eV in the final-state part alone), 0.18 eV for Si (7%; 6 molecules; 0.11 eV in the final-state part alone) and 0.08 eV for Ni (8%; 3 molecules; 0.23 eV in the final-state part alone). In tests on Al, Cu or Ru, a line moved by 0.02 eV on average and 0.07 at most with the holes twice as far apart, at the same coverage (6 holes, in PBEsol); by 0.01 eV on average and 0.02 at most with a finer k-mesh (6 holes, in PBEsol); by 0.04 eV on average and 0.14 at most with a cutoff of 600 eV and exact projectors (6 holes, in r²SCAN). At the top of a tall species the holes' distance moved one by 0.11 eV. No thicker slab of a metal was tested. No shift of a surface species from a free molecule was checked against measurements, and such a one also has the error of the face's vacuum level. The lines are for this coverage, and include the field of the species in the other cells. In three PBEsol tests outside metals, a quarter of the coverage moved a line by 0.14 to 0.37 eV, or 14 to 27% of the species' change to the vacuum level. A line also depends on its structure: bonds 0.02 Å shorter moved one molecule's Hf 4f by 0.22 eV.", "substrate": {"about": "Its own lines are of a hole in a supercell of 96 atoms of the bulk crystal, at the slab's calculated lattice. The scales' crystals have lattices of their own, so even a pure metal's line can differ a little from the one that sets its scale.", "binding_energy_eV": {"Ni 2p3/2": {"r²SCAN": 853.74, "RPBE": 853.68, "PBEsol": 853.66}, "Si 2p3/2": {"r²SCAN": 99.57, "RPBE": 99.68, "PBEsol": 99.77}}, "clean_face's_work_function_eV": {"r²SCAN": 4.72, "RPBE": 4.54, "PBEsol": 4.73}, "work_function_with_the_species_in_r²SCAN_eV": 4.82}, "lines": [{"line": "O 1s", "atom": "O1", "which_is": "O in H2O2, bonded to H and O, and to Si of the surface", "atoms_like_it_with_itself": 1, "bond_lengths_ang": {"H": [1.02], "O": [1.47], "surface Si": [1.88]}, "height_over_the_clean_face's_outermost_heavy_atom_ang": 1.6, "binding_energy_eV": {"r²SCAN": 533.64, "RPBE": 533.49, "PBEsol": 533.61}, "shifts": [{"from": "free H2O2's O bonded to H and O", "eV": {"r²SCAN": -2.52, "RPBE": -2.82, "PBEsol": -2.63}, "initial-state_part_in_r²SCAN_eV": 2.57, "final-state_part_in_r²SCAN_eV": -5.09}], "in_r²SCAN": {"bader_charge_without_and_with_the_hole_e": [-0.86, -0.67], "species'_gain_of_bader_electrons_with_the_hole": 0.85, "correction_for_the_hole's_images_already_included_eV": 0.0}}, {"line": "O 1s", "atom": "O2", "which_is": "O in H2O2, bonded to H and O", "atoms_like_it_with_itself": 1, "bond_lengths_ang": {"H": [1.0], "O": [1.47]}, "height_over_the_clean_face's_outermost_heavy_atom_ang": 2.6, "binding_energy_eV": {"r²SCAN": 531.75, "RPBE": 531.65, "PBEsol": 531.7}, "shifts": [{"from": "free H2O2's O bonded to H and O", "eV": {"r²SCAN": -4.4, "RPBE": -4.66, "PBEsol": -4.54}, "initial-state_part_in_r²SCAN_eV": 1.25, "final-state_part_in_r²SCAN_eV": -5.65}], "in_r²SCAN": {"bader_charge_without_and_with_the_hole_e": [-0.54, -0.56], "species'_gain_of_bader_electrons_with_the_hole": 1.01, "correction_for_the_hole's_images_already_included_eV": 0.0}}, {"line": "Si 2p3/2", "atom": "Si3", "which_is": "surface Si bonded to 4 Ni and Si, and to O of the species", "atoms_like_it_with_itself": 1, "bond_lengths_ang": {"Ni": [2.23, 2.33, 2.35, 2.4], "Si": [2.44], "species O": [1.88]}, "height_over_the_clean_face's_outermost_heavy_atom_ang": 0.0, "binding_energy_eV": {"r²SCAN": 99.99, "RPBE": 100.04, "PBEsol": 100.14}, "shifts": [{"from": "the substrate's own line", "eV": {"r²SCAN": 0.42, "RPBE": 0.36, "PBEsol": 0.37}, "initial-state_part_in_r²SCAN_eV": 0.33, "final-state_part_in_r²SCAN_eV": 0.09}], "in_r²SCAN": {"bader_charge_without_and_with_the_hole_e": [0.73, 0.01], "correction_for_the_hole's_images_already_included_eV": 0.0}}], "agreement_of_the_functionals": {"shifts_whose_sign_they_agree_on": 3, "shifts_whose_sign_they_disagree_on": 0, "their_mean_span": "0.20 eV, or 8% of the shifts' mean size"}, "clean_face's_top_atoms'_binding_energies_in_r²SCAN_eV": ["Si bonded to 4 Ni and Si, 0.0 Å deep: 98.99", "Si bonded to 5 Ni, 0.0 Å deep: 99.49", "Si bonded to 6 Ni and Si, 1.7 Å deep: 99.35"], "structure": {"about": "In Å, with z along the outward normal. The atoms with lines are numbered, and the rest of the species and the slab's nearest atoms follow.", "cell_ang": [[10.179, 0.0, 0.0], [0.0, 11.095, 0.0], [0.0, 0.0, 20.0]], "atoms": ["O1 0.00 0.00 0.00", "O2 0.55 0.98 0.95", "Si3 -0.60 0.72 -1.63", "H 0.75 -0.67 -0.17", "H 0.77 1.72 0.32", "Ni -2.30 2.17 -1.63", "Si 1.98 -2.00 -1.49", "Ni -2.18 -0.36 -2.96", "Ni 0.29 2.89 -1.74", "Ni 0.37 -0.95 -3.06", "Si 1.31 1.26 -3.05", "Ni 2.78 2.16 -1.61", "Si -1.31 3.17 -3.31", "Ni 0.26 -3.42 -1.61", "Si -0.57 0.19 -4.82", "Si 2.07 4.39 -1.62", "Si -3.79 1.28 -3.06", "Ni 2.91 -0.36 -2.99"]}, "run_times": ["the ground state of a slab in VASP, in PBEsol and then RPBE and then r²SCAN (84 atoms): 949 s on 16 vCPUs (AMD EPYC).", "a core hole of a slab in VASP, in PBEsol and then RPBE and then r²SCAN, 3 runs (84 atoms): 1,164 to 1,661 s each on 16 vCPUs (AMD EPYC, Intel Xeon)."]}